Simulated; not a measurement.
{"formula": "CaY", "space_group": "P3m1", "property": "altermagnetism and spin splitting", "method": {"name": "r²SCAN", "program": "dft", "known_error": "Its classing of a given order agreed with a second analysis for all 137 antiferromagnets in our tests, so it is as sure as the calculated order and structure."}, "notes": ["The remaining notes are on the crystal's structure and ground state.", "r²SCAN can give a metal moments that are too large, or that the real one lacks, and can choose the wrong order."], "caution": "The crystal's structure or ground state is in some doubt; see the notes after the results.", "structure": {"cell": {"a": 3.738, "c": 12.494}, "sites": [["Ca", "1a", 0, 0, 0], ["Ca", "1b", "1/3", "2/3", 0.2687], ["Y", "1a", 0, 0, 0.5237], ["Y", "1c", "2/3", "1/3", 0.7485]], "relaxed_in": "r²SCAN", "starting_structure": "a calculated one from the Alexandria database"}, "values": {"is_altermagnet": false, "largest_spin_moment_within_a_sphere_μB": 0.47}, "ground_state": {"method": "r²SCAN", "program": "dft", "energy_above_hull_meV_per_atom": 58, "magnetic_order": "antiferromagnetic", "kind_of_order_is_decided_in_this_method": false}, "notes_on_the_results": {"notes": ["In the calculated order, spins are parallel out to 9.89 Å, and opposed in all of the Y1–Y2 pairs at 9.92 Å and in all at 10.60 Å. An element's sites are numbered as they come in the structure. The real crystal's pattern can be another.", "It isn't an altermagnet, since a translation takes one spin's atoms to the other's, which makes the two spins' bands the same at every k-point. None of the orders that were searched is one.", "The remaining notes are on the crystal's structure and ground state.", "Another structure of this formula, one from Alexandria in space group R-3m, lies 13 meV per atom below the crystal.", "The magnetic order is undecided, since the lowest states are too close to rank with confidence."]}}